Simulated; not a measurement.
{"formula": "CoPtO2", "space_group": "R-3m", "property": "relaxed structure and formation energy", "method": {"name": "r²SCAN+U (U = 2.3 eV on Co)", "program": "dft", "known_error": "On oxides and halides with a U in our tests, it missed measured formation enthalpies by 0.03 eV per atom and volumes by 1% on average."}, "notes": ["A learned potential took the relaxation's first steps, and DFT finished it. No distortion of lower symmetry was looked for, except any that an order of spins or orbitals brings, so the crystal may be unstable against one.", "The values with spin–orbit coupling rest on a further run, with no atom moved. All the others leave it out.", "The hull is built from a list of measured and predicted phases of these elements, in the same method. Most of those were relaxed by a learned potential and then loosely by DFT, which in a few left the potential's cell as it was.", "The energies of the metals with a U, and of O₂, F₂ and Cl₂, each have a shift that is fitted to measured formation enthalpies.", "The states at the Fermi level are averaged over about 0.1 eV.", "The formation energy is relative to Co's fitted energy, fcc Pt and O₂'s fitted energy.", "Our list of phases has no other structure of this formula, so none was compared.", "The relaxed crystal is itself among the listed phases, one from the Materials Project."], "caution": "Some of these results are doubtful; see the notes after them.", "structure": {"cell": {"a": 2.825, "c": 17.808}, "sites": [["Co", "3a", 0, 0, 0], ["Pt", "3b", 0, 0, 0.5], ["O", "6c", 0, 0, 0.3879]], "relaxed_in": "r²SCAN+U (U = 2.3 eV on Co)", "before_relaxation": {"source": "a calculated one from the Materials Project", "space_group": "R-3m", "cell": {"a": 2.825, "c": 17.818}, "sites": [["Co", "3a", 0, 0, 0], ["Pt", "3b", 0, 0, 0.5], ["O", "6c", 0, 0, 0.3878]]}}, "values": {"formation_energy_eV_per_atom": -1.012, "energy_above_hull_meV_per_atom": 0, "band_gap_eV": 0.0, "states_at_fermi_level_per_eV_per_atom": 0.09, "unenhanced_sommerfeld_coefficient_mJ_per_K2_per_mol_of_atoms": 0.22, "density_g_per_cm3": 11.57, "volume_Å3_per_atom": 10.26, "magnetic_order": "none", "list_of_orders": [{"order": "no moments", "energy_meV_per_magnetic_atom": 0}, {"order": "parallel spins (2.9 μB on only half of the Co)", "energy_meV_per_magnetic_atom": 641}, {"order": "parallel spins (2.0 μB on Co)", "energy_meV_per_magnetic_atom": 788}, {"order": "spins opposed in 2/3 of the Co–Co pairs at 2.83 Å and 1/3 at 6.16 Å (2.0 μB on Co)", "energy_meV_per_magnetic_atom": 820}], "formation_energy_with_spin_orbit_eV_per_atom": -1.009, "band_gap_with_spin_orbit_eV": 0.0, "states_at_fermi_level_with_spin_orbit_per_eV_per_atom": 0.1, "dimensions_of_bonding": 3, "is_polar": false, "nearest_neighbours_Å": {"Co–O": 1.9, "Pt–O": 2.0}, "neighbours": {"Co": "6 O at 1.90 Å [CoO₆ octahedron, angles 84 to 96°]", "Pt": "2 O at 2.00 Å (180° apart) and 6 Pt at 2.83 Å", "O": "3 Co at 1.90 Å and 1 Pt at 2.00 Å"}, "shortest_distances_of_other_pairs_Å": {"Co–Co": 2.83, "Co–Pt": 3.39}, "lowest_mixture_of_other_formulas": [{"formula": "Co3O4", "space_group": "Fd-3m", "share_of_atoms": 0.5, "formation_energy_eV_per_atom": -1.309, "structure_is_from": "the Materials Project"}, {"formula": "CoPt3O6", "space_group": "Cmmm", "share_of_atoms": 0.357, "formation_energy_eV_per_atom": -0.873, "structure_is_from": "the Materials Project"}, {"formula": "Pt", "share_of_atoms": 0.143}], "energy_above_that_mixture_meV_per_atom": -46}, "measured": ["The measured resistivity is 1.82 μΩ cm, in the basal plane, at room temperature, by multi-contact electrical measurement, on single crystals (Nandi et al., arXiv:1804.01896, 2018).", "Measured: band gap 0 eV (delafossite 3R, metallic, no gap)."], "notes_on_the_results": {"notes": ["This is the lowest state found from 13 collinear starts. The list's distances and energies, per Co, are from rougher runs with fewer k-points, on the structure relaxed from parallel spins. With the two compared states relaxed and with the full k-points, this state lies 434 meV per Co below parallel spins. The list leaves out further states, from +837 up.", "Occupations of the d shells' natural orbitals, out of 1 for each spin, with U = 2.3 eV on Co: Co, 0.99 × 3, 0.34 × 2 in both spins.", "A run that starts from free atoms' orbitals, with high parallel spins, ends instead in another metallic state with moments of 2.9 μB. Before DFT's relaxation, which may have begun from a structure that a learned potential had relaxed, that lies 344 meV per atom above the lowest state that a search of the orbitals finds.", "The crystal comes out as a metal with its U, which suits insulators: a U favours moments, and an order of charges or orbitals that would open a gap can be missed."]}, "run_times": {"relaxation_and_ground_state": ["r²SCAN+U single point, 25 runs: from 3 s (4 atoms, 400 k-points, light settings) to 99 s (4 atoms, 256 k-points, spin-polarised) on 4 vCPUs (AMD EPYC), summing to 15 min.", "r²SCAN+U single point, 2 runs (8 atoms, spin-polarised): 30 s (1,080 k-points) and 31 s (968 k-points) on 16 vCPUs (AMD EPYC).", "r²SCAN+U search for the lowest filling of the orbitals, 2 runs (4 atoms, 50 k-points, spin-polarised, light settings): 43 to 90 s each on 4 vCPUs (AMD EPYC).", "r²SCAN+U relaxation, 12 runs: from 16 s (4 atoms, 1,323 k-points, spin-polarised, 6 steps) to 5.3 min (16 atoms, 245 k-points, spin-polarised, 9 steps) on 16 vCPUs (AMD EPYC), summing to 21 min.", "r²SCAN+U relaxation (16 atoms, 1,568 k-points, spin-polarised, 7 steps): 29 min on 32 vCPUs (AMD EPYC).", "r²SCAN+U single point with band energies (4 atoms, 6,272 k-points, bands at 582 k-points): 27 s on 4 vCPUs (AMD EPYC).", "r²SCAN+U single point with density of states (4 atoms, 3,200 k-points): 28 s on 4 vCPUs (Intel Xeon).", "r²SCAN+U+SOC single point with density of states (4 atoms, 3,200 k-points): 19 s on 16 vCPUs (AMD EPYC).", "Together these used 23 vCPU-hours."]}}